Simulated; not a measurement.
{"formula": "Pd3S", "space_group": "Cmcm", "property": "dilute substitutional solute", "of": {"solute": "Si"}, "method": {"name": "r²SCAN supercell, relaxed in a fixed cell and corrected for its strain", "program": "dft", "known_error": "In pure non-magnetic metals, plain r²SCAN missed 22 measured heats of solution by 0.13 eV on average and up to 0.5, 32 changes of volume by 0.6 Å³ and up to 3.8, with transition metals' the worst, and 18 bindings with a vacancy by 0.07 eV and up to 0.2, and all three heats at saturation were 0.3 to 0.7 eV too high; no compound was checked."}, "notes": ["One atom of Si took the place of one of S or Pd in a supercell of 64 atoms that repeats every 10.7 Å, and the atoms were relaxed in the fixed cell. Each of three unlike sites was calculated.", "An element's sites are numbered in the order in which the structure lists them."], "structure": {"cell": {"a": 7.357, "b": 5.353, "c": 6.41}, "sites": [["Pd", "4a", 0, 0, 0], ["Pd", "8g", 0.1942, 0.3451, 0.25], ["S", "4c", 0, 0.6918, 0.25]], "relaxed_in": "r²SCAN", "starting_structure": "a calculated one from the Materials Project"}, "values": {"replaces": "S", "heat_of_solution_from_its_element_eV": -1.24, "chemical_potential_of_the_replaced_atom_for_that_heat_from_its_element_eV": -1.05, "heat_of_solution_at_saturation_eV": 1.16, "change_of_volume_Å3_per_solute_atom": 0.5}, "ground_state": {"method": "r²SCAN", "program": "dft", "energy_above_hull_meV_per_atom": 0, "magnetic_order": "none"}, "notes_on_the_results": {"notes": ["Its heat of solution on S is −1.24 eV, counted from Si (space group Fd-3m), so dissolving it gives off heat. That is for the growth of the host that favours the solute most, with a chemical potential, counted from the element at 0 K, of −1.05 eV for S, in equilibrium with solid Pd₄S from the Materials Project. The heat would be 0.05 eV on Pd1 and 0.63 eV on Pd2, in the growth that favours each. So those differences needn't be site preferences. The Si prefers the site of S to that of Pd1 by 1.35 eV where the host is grown poorest in S, and the site of S to that of Pd1 by 1.13 eV where it is poorest in Pd. At saturation the heat on S is 1.16 eV, with chemical potentials, counted from the elements at 0 K, of −2.24 eV for Si and −0.89 eV for S, in equilibrium with solid Pd₃Si from the Materials Project. The higher the heat at saturation, the less dissolves.", "With the Si on S, relaxing moves the nearest atoms: 6 Pd by 0.01 Å inwards on average. The Si ends 0.07 Å off the site, and as nearest neighbours has 6 Pd at 2.31 to 2.36 Å. By the cell's stress and the host's bulk modulus, each atom of Si would swell the crystal by 0.5 Å³, or 3% of a mean atom's volume. This state has no moments, and no run started with one on the solute.", "On Pd1 the Si would change the volume by −0.7 Å³, and has 2 S at 2.55 Å and 8 Pd at 2.57 to 2.70 Å. On Pd2 it would change the volume by +8.1 Å³, ends 0.55 Å off the site, and has 5 Pd at 2.34 to 2.46 Å and 1 S at 2.78 Å.", "No site between the atoms was calculated. Each cell was relaxed again after the Si had been pushed 0.3 Å off its place, so that no symmetry could hold it. That lowered the cell's energy by 0.08 eV for the lone Si on Pd2, and the results above are for that form. A lower form may still have been missed. Zero-point motion and the entropy of vibrations are left out."]}, "run_times": {"this_property": ["Choice of a supercell: 2 s on 16 vCPUs (AMD EPYC).", "r²SCAN single point (8 atoms, 1,152 k-points): 7 s on 16 vCPUs (AMD EPYC).", "r²SCAN single point, 10 runs: from 11 s (8 atoms, 1,152 k-points) to 5.1 min (64 atoms, 144 k-points) on 16 vCPUs (AMD EPYC), summing to 21 min.", "r²SCAN relaxation in a fixed cell, 10 runs (64 atoms, 3×3×3 k-mesh): from 45 s (4 steps) to 3.9 min (9 steps) on 16 vCPUs (AMD EPYC), summing to 18 min.", "Together these used 11 vCPU-hours.", "Its runs, timed or not, include those on the perfect crystal, but not any shared ones behind its elements' energies and its competing phases."]}}